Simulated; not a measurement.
{"formula": "Li2PtF6", "space_group": "P4_2/mnm", "property": "electric field gradients and quadrupole couplings", "method": {"name": "r²SCAN", "program": "dft", "known_error": "In our tests on 74 crystals, 83 quadrupole couplings of various elements lay typically 10% from the measured ones, and within 25% four times in five, though small ones can be far off."}, "notes": ["The gradients are for atoms at rest. Vzz is the tensor's principal value of largest size. A coupling is the size of eQVzz/h, for the isotope's tabulated quadrupole moment Q (Stone, IAEA, INDC(NDS)-0833, 2021). A site's number counts its element's sites in the structure's order.", "Spin–orbit coupling is left out, which can move the gradients at and beside Pt. In our tests it moved some heavy elements' by next to nothing, and Bi's in Bi₂Se₃ by over half.", "The remaining notes are on the crystal's structure and ground state.", "In our tests on compounds of Rh, Ir, Pd, Pt or Au with oxygen or a halogen, the gap in r²SCAN was typically 30 to 50% narrower than HSE06's, which may itself be too wide.", "With spin–orbit coupling a gap in r²SCAN is usually too narrow, so it needn't be nearer the real one than the gap without."], "structure": {"cell": {"a": 4.624, "c": 9.117}, "sites": [["Li", "4e", 0, 0, 0.3366], ["Pt", "2a", 0, 0, 0], ["F", "4f", 0.2973, 0.2973, 0], ["F", "8j", 0.3063, 0.3063, 0.3379]], "relaxed_in": "r²SCAN", "starting_structure": "a calculated one from the Materials Project"}, "values": {"sites": {"Li": {"Vzz_1e21_V_per_m2": 0.028, "asymmetry": 0.76, "Vzz_axis": "along c", "isotope": "7Li", "quadrupole_coupling_size_MHz": 0.027, "highest_NQR_line_MHz": 0.015}, "Pt": {"Vzz_1e21_V_per_m2": null}, "F1": {"Vzz_1e21_V_per_m2": 21.4, "asymmetry": 0.16}, "F2": {"Vzz_1e21_V_per_m2": 21.3, "asymmetry": 0.19}}}, "ground_state": {"method": "r²SCAN", "program": "dft", "energy_above_hull_meV_per_atom": 0, "magnetic_order": "none"}, "notes_on_the_results": {"notes": ["In 10²¹ V/m², Vzz comes out as +2.89 (asymmetry 0.33) at Pt. That isn't given as a value, since it's what is left of large parts that cancel, on which our codes have disagreed.", "The remaining notes are on the crystal's structure and ground state.", "The crystal's relaxation began in space group P2_1/c with 18 atoms in the primitive cell, and ended within 0.03 Å of the higher symmetry of space group P4_2/mnm."]}, "run_times": {"this_property": ["r²SCAN single point with electric field gradients (18 atoms, 196 k-points): 16 s on 4 vCPUs (AMD EPYC)."]}}